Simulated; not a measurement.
{"formula": "KV(SO4)2", "space_group": "R-3", "property": "electric field gradients and quadrupole couplings", "method": {"name": "r²SCAN+U (U = 1 eV on V)", "program": "dft", "known_error": "In our tests on 74 crystals, none a known magnet or with a U, 83 quadrupole couplings lay typically 10% from the measured ones, but small ones can be far off, and in four salts with nearly degenerate d orbitals Fe's Mössbauer splittings were mostly 1.6 to 3 times too large."}, "notes": ["The gradients are for atoms at rest. Vzz is the tensor's principal value of largest size. A coupling is the size of eQVzz/h, for the isotope's tabulated quadrupole moment Q (Stone, IAEA, INDC(NDS)-0833, 2021). A site's number counts its element's sites in the structure's order.", "The gradients are those of the magnetic state, whose order, uneven filling of the orbitals or slight distortion can give a site a gradient or an asymmetry that the structure's symmetry forbids. Where it makes a site's atoms differ, the largest is given. An NQR line leaves out the hyperfine field of that order, which would split it.", "The remaining notes are on the crystal's structure and ground state.", "In our tests on oxides, the gap in r²SCAN with a U missed measured ones by 0.5 eV on average, and was about as often too wide as too narrow.", "r²SCAN+U can choose the wrong magnetic order, or give one to a crystal that really has none."], "caution": "The crystal's structure or ground state is in some doubt; see the notes after the results.", "values": {"sites": {"K": {"Vzz_1e21_V_per_m2": 2.19, "asymmetry": 0.0, "isotope": "39K", "quadrupole_coupling_size_MHz": 3.2, "highest_NQR_line_MHz": 1.6}, "V": {"Vzz_1e21_V_per_m2": 7.45, "asymmetry": 0.0, "Vzz_axis": "along c", "isotope": "51V", "quadrupole_coupling_size_MHz": 9.37, "highest_NQR_line_MHz": 2.01}, "S": {"Vzz_1e21_V_per_m2": -3.13, "asymmetry": 0.0, "isotope": "33S", "quadrupole_coupling_size_MHz": 5.25, "highest_NQR_line_MHz": 2.63}, "O1": {"Vzz_1e21_V_per_m2": 12.6, "asymmetry": 0.0, "isotope": "17O", "quadrupole_coupling_size_MHz": 7.8, "highest_NQR_line_MHz": 2.34}, "O2": {"Vzz_1e21_V_per_m2": 14.1, "asymmetry": 0.17, "isotope": "17O", "quadrupole_coupling_size_MHz": 8.71, "highest_NQR_line_MHz": 2.6}}}, "structure": {"cell": {"a": 4.805, "c": 23.699}, "sites": [["K", "3a", 0, 0, 0], ["V", "3b", 0, 0, 0.5], ["S", "6c", 0, 0, 0.2381], ["O", "6c", 0, 0, 0.2993], ["O", "18f", 0.0287, 0.3902, 0.8834]], "relaxed_in": "r²SCAN+U (U = 1 eV on V)", "starting_structure": "a calculated one from the Materials Project"}, "ground_state": {"method": "r²SCAN+U", "program": "dft", "energy_above_hull_meV_per_atom": 0, "magnetic_order": "ferromagnetic", "kind_of_order_is_decided_in_this_method": false}, "notes_on_the_results": {"notes": ["By Löwdin's projections, V's d orbitals hold 3.14 electrons, and dxy + dx²−y² − (dxz + dyz)/2 − dz² is +0.52, with z along the axis of Vzz. These counts move charge from anions to cations, so they compare only between sites with like neighbours, and to about 0.03 electron. A positive imbalance makes Vzz more positive, but uneven p orbitals, which aren't counted, often outweigh it.", "The remaining notes are on the crystal's structure and ground state.", "The magnetic order is undecided, since the lowest states are too close to rank with confidence.", "The electrons with a U may settle in several states, and this is the lowest that a search found in this cell."]}, "run_times": {"this_property": ["r²SCAN+U single point with electric field gradients (12 atoms, 256 k-points, spin-polarised): 17 s on 16 vCPUs (AMD EPYC).", "r²SCAN+U single point (12 atoms, 256 k-points, spin-polarised): 11 s on 16 vCPUs (AMD EPYC).", "Together these used 7.5 vCPU-minutes."]}}